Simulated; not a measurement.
{"formula": "Cs2Li2CdF6", "space_group": "C2/m", "property": "effective masses", "method": {"name": "r²SCAN without spin–orbit coupling or phonons, as the bare bands' conductivity masses, averaged over each edge's carriers at 300 K", "program": "The DFT code and BoltzTraP2 26.3.1", "known_error": "We have no test on bands as narrow as its holes', whose masses depend strongly on the functional, and whose real carriers often hop as small polarons, while in our tests the electrons' masses of 12 semiconductors were 8% off HSE06's."}, "notes": ["A carrier's mass is the harmonic mean over directions.", "The distance to the next band is the least at one k-point, among the states within 0.1 eV of the edge.", "Values are capped at 50 mₑ. A heavier mass is only rough, and the interpolation's noise can make it far too light.", "The remaining notes are on the crystal's structure and ground state.", "The gap of a halide in r²SCAN is typically 25 to 35% too narrow, by our tests."], "values": {"electron_mass_mₑ": 0.59, "electron_masses_by_direction_mₑ": {"at 4° from the normal to the ab plane": 0.52, "along b": 0.62, "at 4° from a": 0.64}, "electron_density_of_states_mass_mₑ": 0.58, "effective_density_of_conduction_states_at_300_K_per_cm3": 1.1e+19, "conduction_bottom_at": "Γ", "distance_to_the_next_conduction_band_eV": 2.44, "hole_mass_mₑ": 6.9, "hole_masses_by_direction_mₑ": {"along c": 3.6, "along b": 6.8, "normal to the bc plane": "over 50"}, "hole_density_of_states_mass_mₑ": 10, "effective_density_of_valence_states_at_300_K_per_cm3": 8.5e+20, "valence_top_at": "Γ", "distance_to_the_next_valence_band_eV": 0.02}, "structure": {"cell": {"a": 10.686, "b": 6.147, "c": 6.677, "beta": 119.69}, "sites": [["Cs", "4i", 0.2225, 0, 0.6732], ["Li", "4i", 0.4162, 0, 0.2426], ["Cd", "2a", 0, 0, 0], ["F", "4i", 0.241, 0, 0.2078], ["F", "8j", 0.0004, 0.2525, 0.2416]], "relaxed_in": "r²SCAN", "starting_structure": "a calculated one from the Alexandria database"}, "ground_state": {"method": "r²SCAN", "program": "dft", "energy_above_hull_meV_per_atom": 64, "magnetic_order": "none"}, "notes_on_the_results": {"notes": ["Holes, whose edge lies at Γ: 3.62 mₑ along c, 6.75 along b and 87 normal to the bc plane, with a harmonic mean of 6.89. Their density-of-states mass, with all bands and valleys, is 10.5 mₑ. At the edge's own wavevector, the next band lies 0.11 eV lower. Among the states within 0.1 eV of the edge, that vertical distance falls to about 0.02 eV."]}, "run_times": {"this_property": ["r²SCAN single point with band energies (11 atoms, 48 k-points, bands at 86 k-points): 13 s on 4 vCPUs (Intel Xeon).", "r²SCAN single point with band energies, 4 runs (11 atoms, 48 k-points): from 4 s (bands at 164 k-points) to 15 s (bands at 289 k-points) on 16 vCPUs, summing to 44 s.", "BoltzTraP2, band interpolation and Boltzmann transport (11 atoms, 3 bands, 507 irreducible k-points): 5 s on 4 vCPUs (Intel Xeon).", "Together these used 13 vCPU-minutes."]}}